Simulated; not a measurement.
{"formula": "ScZr2Ir4Zn", "space_group": "R-3m", "property": "electric field gradients and quadrupole couplings", "method": {"name": "r²SCAN", "program": "dft", "known_error": "These runs use the DFT code's usual PAW data, as the ground state did."}, "notes": ["The gradients are for atoms at rest. Vzz is the tensor's principal value of largest size. A coupling is the size of eQVzz/h, for the isotope's tabulated quadrupole moment Q (Stone, IAEA, INDC(NDS)-0833, 2021). A site's number counts its element's sites in the structure's order.", "Spin–orbit coupling is left out, which can move the gradients at and beside Ir. In our tests it moved some heavy elements' by next to nothing, and Bi's in Bi₂Se₃ by over half.", "The gradients are those of the magnetic state, whose order, uneven filling of the orbitals or slight distortion can give a site a gradient or an asymmetry that the structure's symmetry forbids. Where it makes a site's atoms differ, the largest is given. An NQR line leaves out the hyperfine field of that order, which would split it."], "caution": "Some of these results are doubtful; see the notes after them.", "values": {"sites": {"Sc": {"Vzz_1e21_V_per_m2": -0.3, "asymmetry": 0.0, "isotope": "45Sc", "quadrupole_coupling_size_MHz": 1.6, "highest_NQR_line_MHz": 0.342}, "Zr": {"Vzz_1e21_V_per_m2": 0.72, "asymmetry": 0.0, "isotope": "91Zr", "quadrupole_coupling_size_MHz": 3.06, "highest_NQR_line_MHz": 0.917}, "Ir1": {"Vzz_1e21_V_per_m2": 6.36, "asymmetry": 0.0, "Vzz_axis": "along c (along its bonds to Sc and Zr)", "isotope": "191Ir", "quadrupole_coupling_size_MHz": 126, "highest_NQR_line_MHz": 62.8}, "Ir2": {"Vzz_1e21_V_per_m2": -3.98, "asymmetry": 0.0, "Vzz_axis": "along c (along its bonds to Zn and Zr)", "isotope": "191Ir", "quadrupole_coupling_size_MHz": 78.5, "highest_NQR_line_MHz": 39.3}, "Zn": {"Vzz_1e21_V_per_m2": 0.2, "asymmetry": 0.0, "isotope": "67Zn", "quadrupole_coupling_size_MHz": 0.577, "highest_NQR_line_MHz": 0.173}}}, "structure": {"cell": {"a": 4.536, "c": 22.272}, "sites": [["Sc", "3a", 0, 0, 0], ["Zr", "6c", 0, 0, 0.2456], ["Ir", "6c", 0, 0, 0.123], ["Ir", "6c", 0, 0, 0.3739], ["Zn", "3b", 0, 0, 0.5]], "relaxed_in": "r²SCAN", "starting_structure": "a calculated one from the Alexandria database"}, "ground_state": {"method": "r²SCAN", "program": "dft", "energy_above_hull_meV_per_atom": 49, "magnetic_order": "ferromagnetic"}, "notes_on_the_results": {"notes": ["By Löwdin's projections in the DFT code, Ir1's d orbitals hold 8.14 electrons, and dxy + dx²−y² − (dxz + dyz)/2 − dz² is +0.04, with z along the axis of Vzz; Ir2's d orbitals hold 8.08 electrons, and dxy + dx²−y² − (dxz + dyz)/2 − dz² is −0.03, with z along the axis of Vzz. These counts move charge from anions to cations, so they compare only between sites with like neighbours, and to about 0.03 electron. A positive imbalance makes Vzz more positive, but uneven p orbitals, which aren't counted, often outweigh it.", "The gradient at Ir1 and Ir2 is less sure than the known error says.", "At Sc, Zr and Zn, a coarser mesh of k-points may change the gradient by up to a quarter, or by 0.04 × 10²¹ V/m² where it is small.", "The remaining notes are on the crystal's structure and ground state.", "DFT often gives a metal weak moments that the real one lacks, so this one's may not be real.", "Spin–orbit coupling takes the ground state's density of states at the Fermi level from 0.44 to 0.54 per eV per atom."]}, "run_times": {"this_property": ["r²SCAN single point with electric field gradients (8 atoms, 2,916 k-points, spin-polarised): 91 s on 16 vCPUs (Intel Xeon).", "r²SCAN single point with electric field gradients on a coarser k-mesh as a check (8 atoms, 1,372 k-points, spin-polarised): 1.9 min on 4 vCPUs (Intel Xeon).", "r²SCAN single point (8 atoms, 864 k-points, spin-polarised): 30 s on 16 vCPUs (AMD EPYC).", "Together these used 40 vCPU-minutes."]}}